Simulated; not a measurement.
{"property": "binding energies and charge levels of a defect pair", "host": "wurtzite GaN", "formula": "GaN", "space_group": "P6_3mc", "defect": "P on a site of N next to S on a site of N", "symbol": "P_N–S_N", "method": "The defects' values and the gaps are calculated by DFT, and not measured. The main ones are the hybrid HSE06's, with r²SCAN's beside them where those were obtained. The program is the DFT code, a plane-wave PAW code, at 420 eV, with one mean-value k-point in each supercell. In every functional the cell is held at r²SCAN's lattice, and the host's sites and the distances between them are r²SCAN's. At each charge r²SCAN relaxed many starts in the small cell (sites, bonds made or broken, spins and random moves), and the best of those in the main cell. HSE06 then relaxed the best few at the charges that might be stable, with further starts where a carrier might settle on one atom. Charged cells have Kumagai and Oba's correction (Phys. Rev. B 89, 195205), by our own code, with the static permittivity. Band edges are the perfect crystal's in the same functional, a hybrid's from a coarse mesh plus r²SCAN's change to a fine one, and they aren't shifted to the measured gap. As a check of the size, r²SCAN's lowest structures were relaxed again in the large cell. There is no spin–orbit coupling, dispersion term or vibrational energy. Each run's spin is collinear and fixed. Open shells with no net spin were tried only on dangling bonds in a covalent crystal, or where some moments had turned over by themselves. Holes on separate anions were mostly tried only with parallel spins, so their net spin is undecided.", "known_error": "Against 60 measured levels of pairs, most of them in Si and none a deep one in an oxide, this method's HSE06 missed by 0.09 eV on average and by at most 0.42, so close levels or spins may be in the wrong order, and 14 of the 60 came out metastable or at or beyond a band's edge. Against 18 measured binding energies HSE06 missed by 0.21 eV on average and by at most 0.74, nearly always binding too strongly. Other functionals' values weren't checked against measurements. Levels in wide-gap oxides and nitrides are probably less sure, since they move with the share of exact exchange. The large cell moved about 95% of r²SCAN's levels and bindings by 0.09 eV or less, though it tends to move a layered host's further. Searching 61 defects again, with three times the random moves, found a lower state in HSE06 for 5 of them, by 0.2 to 0.5 eV, and at 7 of 183 stable charges.", "definitions": "The two parts are nearest neighbours of their kinds of site, and an interstitial lies beside its partner or on an atom beside it. A binding energy is the separate parts' energy less the pair's, so it's positive where they attract. At a fixed charge the parts share it in the cheapest way that their counted states allow, which may leave a hole (h⁺) or an electron (e⁻) to the crystal. At a given Fermi level each has its own stable charge, and electrons come and go at that level. A neutral defect is the lowest of its neutral state and its charged ones with their carriers given to the crystal, at the band's edge or self-trapped. Each charge has the lowest sites, shape and spin that were found for it, so a level may join states on unlike sites. Levels are thermodynamic. Stable charges, structures and unlabelled values are HSE06's. A level at or just beyond an edge is of a localised state, and may lie inside the real gap, above all where HSE06's is too narrow. Another functional's values are for the same charges, from its own valence band, and may lie outside its own gap. They're left out where no such state was obtained in it, or its lowest isn't counted. A state isn't counted if a carrier has over 30% of its weight spread on the far half of the atoms, so shallow, hydrogen-like levels are missing, and such a donor or acceptor shows as charged across the gap. Nor is one in which the host breaks down at an extreme charge, by joining its anions with more holes than the parts bring or by further atoms leaving their sites, though most that have a milder charge's shape do count, as do most pairs with v_O at +2. Such states weren't searched in full. A state's energy is its cell's less the perfect cell's, with its electrons exchanged at the valence band's top and no reservoir for its atoms. Its nearest atoms are in Å from its middle. An atom's moment is the spin in its share of the cell, which can be a neighbour's dangling bond's. A small v is a vacancy.", "notes_with_values_in_HSE06_unless_they_name_another_method": [], "band_gap_eV": {"HSE06": 3.2, "r2SCAN": 2.35}, "binding_energies": {"at_fixed_charge": [{"reaction": "P_N(0) + S_N(+1) → P_N–S_N(+1)", "binding_eV": {"HSE06": -0.03, "r2SCAN": -0.03, "r2SCAN_in_the_large_cell": 0.0}}], "by_fermi_level_in_HSE06": [{"fermi_level": "the valence band's top", "reaction": "P_N(+1) + S_N(+1) + e⁻ → P_N–S_N(+1)", "binding_eV": {"HSE06": -0.19}}, {"fermi_level": "mid-gap", "reaction": "P_N(0) + S_N(+1) → P_N–S_N(+1)", "binding_eV": {"HSE06": -0.03}}, {"fermi_level": "the conduction band's bottom", "reaction": "P_N(0) + S_N(+1) → P_N–S_N(+1)", "binding_eV": {"HSE06": -0.03}}], "between_neutral_defects_in_HSE06": {"binding_eV": {"HSE06": -0.03}, "with_their_carriers_in_the_crystal": ["P_N–S_N(+1)", "S_N(+1)"]}, "further_apart_in_r2SCAN": {"charge": 1, "about": "Some pairings beyond nearest neighbours, on the nearest pair's kinds of site, each relaxed once at its spin, with no search. A negative energy means that it's bound more strongly.", "pairings": [{"sites_apart_Å": 4.5, "energy_above_the_nearest_pair_eV": {"r2SCAN": -0.06}}, {"sites_apart_Å": 4.5, "energy_above_the_nearest_pair_eV": {"r2SCAN": -0.03}}]}}, "stable_charges_in_HSE06": [1], "charge_transition_levels": [], "parts_alone": {"P_N": {"stable_charges_in_HSE06": [1, 0], "charge_transition_levels": [{"transition": "(+1/0)", "above_valence_band_eV": {"HSE06": 0.16, "r2SCAN": -0.08, "r2SCAN_in_the_large_cell": -0.07}, "below_conduction_band_in_HSE06_eV": 3.04}]}, "S_N": {"stable_charges_in_HSE06": [1], "charge_transition_levels": []}}, "states": [{"method": "HSE06", "charge": 5, "stable_for_fermi_levels_eV": null, "net_spin_μB": 0, "structure": "One P lies between the sites, with 2 N at 1.71 to 1.72 Å and 4 Ga at 2.16 to 2.72 Å. One S lies on a 4-fold site of N, with 4 Ga at 2.25 to 2.30 Å. A 4-fold site of N is empty, 1.45 Å from the P and 2.98 Å from the S. Those two atoms are 3.64 Å apart. Of the host's other atoms, these have drawn together: Ga–N from 3.23 to 2.24 Å. Of the host's other atoms, these have drawn apart: Ga–N from 1.95 to 2.66 Å and N–Ga from 1.95 to 3.02 Å.", "energy_eV": {"HSE06": -888.679}, "of_which_Kumagai_Oba_correction_eV": 4.353}, {"method": "HSE06", "charge": 4, "stable_for_fermi_levels_eV": null, "net_spin_μB": 1, "structure": "One P lies 0.65 Å from a 4-fold site of N, with 1 N at 1.75 Å and 4 Ga at 2.24 to 2.59 Å. One S lies on a 4-fold site of N, with 4 Ga at 2.26 to 2.29 Å. Those two atoms are 3.53 Å apart. Of the host's other atoms, these have drawn together: Ga–N from 3.23 to 2.14 Å, Ga–Ga from 3.18 to 2.64 Å and Ga–Ga from 3.18 to 2.65 Å. Of the host's other atoms, these have drawn apart: N–Ga from 1.95 to 3.17 Å. Its largest moments, in μB, are 0.46 on P.", "energy_eV": {"HSE06": -888.801}, "of_which_Kumagai_Oba_correction_eV": 2.837}, {"method": "HSE06", "charge": 3, "stable_for_fermi_levels_eV": null, "net_spin_μB": 0, "structure": "One P lies 0.59 Å from a 4-fold site of N, with 1 N at 1.84 Å and 4 Ga at 2.25 to 2.45 Å. One S lies on a 4-fold site of N, with 4 Ga at 2.27 to 2.32 Å. Those two atoms are 3.55 Å apart. Of the host's other atoms, these have drawn apart: N–Ga from 1.95 to 3.08 Å.", "energy_eV": {"HSE06": -889.294}, "of_which_Kumagai_Oba_correction_eV": 1.738}, {"method": "HSE06", "charge": 2, "stable_for_fermi_levels_eV": null, "net_spin_μB": 1, "structure": "One S lies on a 4-fold site of N, with 4 Ga at 2.26 to 2.29 Å. One P lies on a 4-fold site of N, with 4 Ga at 2.23 to 2.31 Å. Those two atoms are 3.16 Å apart. Its largest moments, in μB, are 0.40 on P.", "energy_eV": {"HSE06": -889.698}, "of_which_Kumagai_Oba_correction_eV": 0.873}, {"method": "HSE06", "charge": 1, "stable_for_fermi_levels_eV": [0.0, 3.2], "net_spin_μB": 0, "structure": "One P lies on a 4-fold site of N, with 4 Ga at 2.19 to 2.22 Å. One S lies on a 4-fold site of N, with 4 Ga at 2.24 to 2.28 Å. Those two atoms are 3.28 Å apart.", "energy_eV": {"HSE06": -889.783}, "of_which_Kumagai_Oba_correction_eV": 0.288, "nearest_atoms": ["P 1.64 -0.01 0.00", "S -1.64 0.01 0.00", "Ga 0.05 1.21 0.88", "Ga 3.42 1.04 0.76", "Ga 1.59 -2.08 0.77", "Ga 1.60 0.02 -2.22", "Ga -3.45 1.07 0.77", "Ga -1.58 -2.11 0.78", "Ga -1.59 0.02 -2.28"], "next_state_found": {"method": "HSE06", "higher_by_eV": {"HSE06": 0.06}, "net_spin_μB": 0, "structure": "One P lies on a 4-fold site of N, with 4 Ga at 2.19 to 2.22 Å. One S lies on a 4-fold site of N, with 4 Ga at 2.24 to 2.27 Å. Those two atoms are 3.27 Å apart."}}], "search": {"charges_tried": [-1, 0, 1, 2, 3, 4, 5], "r2SCAN_relaxations_in_the_small_cell": 433, "r2SCAN_relaxations_in_the_main_cell": 39, "HSE06_relaxations": 18}, "host_crystal": {"lattice": "relaxed in r²SCAN", "primitive_cell_Å": ["3.1830 0.0000 0.0000", "-1.5915 2.7566 0.0000", "0.0000 0.0000 5.1833"], "atoms_Å": ["Ga 0.0000 1.8377 0.0001", "Ga 1.5915 0.9189 2.5917", "N 0.0000 1.8377 1.9530", "N 1.5915 0.9189 4.5447"], "static_permittivity_in_r2SCAN_xx_yy_zz": [9.6, 9.6, 10.6], "supercells": {"small": {"atoms": 72, "nearest_image_Å": 9.9}, "main": {"atoms": 156, "nearest_image_Å": 12.6, "matrix": [[3, -1, 1], [-2, -3, 2], [1, -2, -2]], "k_point": [0.23, 0.27, 0.25]}, "large": {"atoms": 312, "nearest_image_Å": 16.4}}}, "run_times": ["search of many r²SCAN relaxations, four at a time, in the small cell, 10 runs (72 atoms): 372 to 1,770 s each on 16 vCPUs (AMD EPYC).", "r²SCAN relaxation, in the main cell, 44 runs: 49 to 274 s each on 8 vCPUs (AMD EPYC, Intel Xeon).", "HSE06 band edges, in the primitive cell (4 atoms): 11 s on 32 vCPUs (AMD EPYC).", "r²SCAN band edges, in the primitive cell, 2 runs (4 atoms): 6 to 9 s each on 32 vCPUs (AMD EPYC).", "HSE06 relaxation, in the main cell, 19 runs: 6 to 23 s each on one H100.", "r²SCAN relaxation, in the large cell: 58 s on 32 vCPUs (AMD EPYC).", "r²SCAN relaxation, in the large cell, 2 runs: 6 to 10 s each on one H100."]}